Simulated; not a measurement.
{"step": "Mo((CH3)3CN)2Cl* + AlH3Cl* → MoH((CH3)3CN)2Cl* + AlH2Cl*", "face": "Mo(110)", "about": "Part of a network of reactions for the thermal atomic layer deposition of Mo on itself. The slab was cut from the crystal at rev-vdW-DF2's lattice (a = 3.149 Å), and is 6.7 Å thick, with its lowest 50% of atoms held. In rev-vdW-DF2's tests of this slab with Cl, CO and an adatom, a finer k-mesh than the energies' moved an energy of adsorption by up to 0.03 eV (1.5%), a wider cell (where the site was the same) by 0.02 eV (0.8%), and more held layers by 0.02 eV (0.9%), where the percentages are of those energies' mean size. ", "method": "Plane-wave PAW DFT in our DFT code. rev-vdW-DF2 made the structures and vibrations, from starts that learned potentials proposed, and r²SCAN+rVV10, optB88-vdW and RPBE are single points on those structures. optB88-vdW is close kin to rev-vdW-DF2, so their agreement shows little, and RPBE has no dispersion, so it binds large fragments too weakly. A star marks what is adsorbed. Each fragment is alone in its cell on a clean face, where a film that grows is crowded and rough. Energies are electronic, with no zero-point energy unless they say so. The slab is Mo100, with its lowest 50 atoms held, in a cell of 1.75 nm² by 25 Å, with a dipole correction. Its k-mesh is 2×2 shifted for structures and 3×3 for energies, which are extrapolated from a Gaussian smearing of 0.2 eV. Each energy had a search for lower electronic states. rev-vdW-DF2's also tested for a magnet, and the other methods have spin only where it found one. Reactants and products are each at their lowest found, and apart, from runs that aren't among those timed here.", "search": "The learned potential PET-MAD began 36 scans and 80 guesses with the bonds half made, and refined the lowest.", "known_errors": ["Against 9 binding energies of H, O and small molecules on Ru, Rh and Ir, derived from measurements, the mean absolute error was 0.33 eV (29% of the mean size) in rev-vdW-DF2, 0.49 (43%) in r²SCAN+rVV10, 0.33 (29%) in optB88-vdW and 0.29 (25%) in RPBE. In rev-vdW-DF2, all of them were too strong. RPBE's error is mostly that of NH₃ and two alkanes, which it binds too weakly or not at all. In rev-vdW-DF2, 7 differences between them of over 0.2 eV (0.61 on average) were 25% off, and 100% had the right sign. So rev-vdW-DF2 missed our pass mark (0.2 eV and 25%, with differences under 50% off and 85% right in sign). Trends between faces are barely tested. No measured case had a halogen, a precursor or a large ligand, or was on Mo or a compound.", "In all 26 whole reactions that were checked against tabulated enthalpies (of metal halides, carbonyls and RuO₄), all four methods put the way from the gaseous precursor to the film too far uphill, by a mean 1.6 to 1.9 eV a molecule (47% to 57% of the mean size). Their spread doesn't show this error, and how it's shared among the steps is unknown.", "A random 162 steps were searched again on PET-MAD alone, about three times as hard and from another seed. In rev-vdW-DF2 its top was over 0.1 eV lower (about 14% of a typical barrier) in 24, and that much higher in 11. Only 10 of the lower ones were converged saddles that lead to the products, and those were at most 0.5 eV lower.", "As a test of the program alone, VASP made r²SCAN+rVV10 single points on the same structures for 1099 steps of smaller fragments without spin. Its barriers differed from our DFT code's by a mean 0.004 eV (0.6% of their mean size), and by at most 0.03."], "outcome": "Its barrier is unknown, which doesn't show that the step is slow. The search with the potential found no path from these reactants to these products.", "reaction_energy_eV": {"rev-vdW-DF2": -0.89, "r²SCAN+rVV10": -1.0, "optB88-vdW": -0.86, "RPBE": -0.64, "range": "0.36 eV, 42% of their mean size (0.14 eV without RPBE)", "signs": "agree"}, "notes": ["Whatever has over nine atoms other than H is in a wider cell than the rest. Each energy is taken against its own cell's clean slab."], "doubts": ["Some of these results are doubtful; see the notes after them."], "notes_on_the_results": {"doubts": ["AlH3Cl* is 0.12 eV higher in rev-vdW-DF2 in the lowest pose found with no bond past the usual limit.", "MoH((CH3)3CN)2Cl* has a ligand that touches its Mo only by another atom than the usual N, which is 3.47 Å away."]}, "run_times": ["a search for a fragment's poses with the learned potential PET-MAD (130 atoms): 1,431 s on 16 vCPUs (AMD EPYC).", "a search for a step's saddles with the learned potential PET-MAD (135 atoms): 1,602 s on 16 vCPUs (AMD EPYC)."]}